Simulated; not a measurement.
{"formula": "Ca2AlGeAs", "space_group": "P2_1/m", "property": "spin–orbit splittings at the band edges", "method": {"name": "r²SCAN with spin–orbit coupling", "program": "dft", "known_error": "In our tests on 11 semiconductors with no atom heavier than tellurium, r²SCAN's split-off energies were typically 5% under the measured ones (in Carrier and Wei, arXiv:cond-mat/0403409), while its gaps are usually too narrow, and its spin splittings have had only one test against measurement (Sakano et al., arXiv:1205.3005)."}, "notes": ["The bands, and so the gap, were made self-consistent with spin–orbit coupling, with no atom moved.", "The crystal has an inversion, which with time reversal keeps every level twofold, so no band's spins are split."], "caution": "The crystal's structure or ground state is in some doubt; see the notes after the results.", "structure": {"cell": {"a": 6.608, "b": 4.267, "c": 8.733, "beta": 93.57}, "sites": [["Ca", "2e", 0.1469, 0.25, 0.352], ["Ca", "2e", 0.2471, 0.25, 0.9099], ["Al", "2e", 0.5165, 0.25, 0.6288], ["Ge", "2e", 0.7021, 0.25, 0.3779], ["As", "2e", 0.761, 0.25, 0.8629]], "relaxed_in": "r²SCAN", "starting_structure": "a calculated one from the Alexandria database"}, "values": {"r²SCAN_gap_without_the_coupling_eV": 0.17, "r²SCAN_gap_with_the_coupling_eV": 0.15, "valence_top_at": "Γ", "conduction_bottom_at": "Γ", "valence_spin_splitting_meV": 0, "valence_spin_splitting_coefficient_α_eV_Å": 0, "conduction_spin_splitting_meV": 0, "conduction_spin_splitting_coefficient_α_eV_Å": 0}, "ground_state": {"method": "r²SCAN", "program": "dft", "energy_above_hull_meV_per_atom": 32, "magnetic_order": "none"}, "notes_on_the_results": {"notes": ["Without the coupling, neither edge is a threefold level that lies clear of the other bands, so no split-off energy is given.", "The remaining notes are on the crystal's structure and ground state.", "In r²SCAN, a gap as narrow as this crystal's is often half the real one, or less."]}, "run_times": {"this_property": ["r²SCAN+SOC single point with band energies (10 atoms, 60 k-points, with a search for the band edges over many further k-points): 12 s on 16 vCPUs (AMD EPYC)."]}}